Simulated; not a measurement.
{"formula": "RbP5", "space_group": "Pmc2_1", "property": "effective masses", "method": {"name": "r²SCAN+rVV10 without spin–orbit coupling or phonons, as the bare bands' conductivity masses, averaged over each edge's carriers at 300 K", "program": "The DFT code and BoltzTraP2 26.3.1", "known_error": "We have no test on bands as narrow as its holes', whose masses depend strongly on the functional, and whose real carriers often hop as small polarons, while in our tests the electrons' masses of 12 semiconductors were 8% off HSE06's."}, "notes": ["A carrier's mass is the harmonic mean over directions.", "The distance to the next band is the least at one k-point, among the states within 0.1 eV of the edge.", "Coordinates of k are in the reciprocal axes of the conventional cell.", "The remaining notes are on the crystal's structure and ground state.", "The gap in r²SCAN+rVV10 is typically 20 to 30% too narrow, by our tests."], "caution": "The crystal's structure or ground state is in some doubt; see the notes after the results.", "values": {"electron_mass_mₑ": 0.99, "electron_masses_by_direction_mₑ": {"along c": 0.51, "along a": 1.5, "along b": 2.2}, "electron_density_of_states_mass_mₑ": 1.1, "effective_density_of_conduction_states_at_300_K_per_cm3": 3e+19, "conduction_bottom_at": "zone-boundary point k = (0.5, 0, 0)", "distance_to_the_next_conduction_band_eV": 0.54, "hole_mass_mₑ": 3.1, "hole_masses_by_direction_mₑ": {"along a": 2.1, "along c": 2.4, "along b": 15}, "hole_density_of_states_mass_mₑ": 7.3, "effective_density_of_valence_states_at_300_K_per_cm3": 4.9e+20, "valence_top_at": "near k = (0, 0.5, 0.17)", "distance_to_the_next_valence_band_eV": 0.0}, "structure": {"cell": {"a": 6.547, "b": 7.392, "c": 12.501}, "sites": [["Rb", "2a", 0, 0.0069, 0], ["Rb", "2b", 0.5, 0.1746, 0.1602], ["P", "2a", 0, 0.3518, 0.2105], ["P", "2a", 0, 0.3658, 0.6681], ["P", "2a", 0, 0.3924, 0.3803], ["P", "2b", 0.5, 0.2074, 0.5235], ["P", "2b", 0.5, 0.3728, 0.6688], ["P", "2b", 0.5, 0.3941, 0.392], ["P", "4c", 0.245, 0.4093, 0.9168], ["P", "4c", 0.249, 0.2433, 0.7638]], "relaxed_in": "r²SCAN+rVV10", "starting_structure": "a calculated one from the Open Quantum Materials Database"}, "ground_state": {"method": "r²SCAN+rVV10", "program": "dft", "energy_above_hull_meV_per_atom": 0, "magnetic_order": "none"}, "notes_on_the_results": {"notes": ["The remaining notes are on the crystal's structure and ground state.", "Learned potentials relaxed some other structures of this formula and put them higher, and DFT didn't calculate them, so one may still be lower."]}, "run_times": {"this_property": ["r²SCAN+rVV10 single point with band energies, 6 runs (24 atoms, 18 k-points): from 10 s (bands at 27 k-points) to 66 s (bands at 249 k-points) on 16 vCPUs, summing to 3.9 min.", "r²SCAN+rVV10 single point with band energies (24 atoms, 18 k-points, bands at 1 k-point): 12 s on 4 vCPUs (AMD EPYC).", "BoltzTraP2, band interpolation and Boltzmann transport (24 atoms, 8 bands, 445 irreducible k-points): 8 s on 4 vCPUs (Intel Xeon).", "Together these used 64 vCPU-minutes."]}}